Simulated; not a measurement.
{"material": "amorphous Ta₃₁Ti₃₁Si₁₇Te₂₁ oxide", "nominal_atomic_percent": {"O": 68.3, "Si": 5.39, "Ta": 9.83, "Te": 6.66, "Ti": 9.83}, "how_its_cells_were_made": "The learned potential PET-MAD-S 1.6 cooled 6 melts of about 102 atoms (starting temperature 3500 to 4300 K) at 77 to 94 K/ps, with its pressure corrected to DFT's, to 45% of their starting temperature, and then to 300 K in a few ps. VASP, in r²SCAN+rVV10 without spin, then relaxed each glass's atoms and volume at 0 K. Springs kept the hot anions from pairing. So fast a quench leaves more disorder than a real glass has, and the composition may really crystallise or unmix.", "cell": "Number 3 of 6. One cell's values scatter about the glass's.", "atoms_in_the_cell": {"O": 69, "Si": 5, "Ta": 10, "Te": 7, "Ti": 10}, "structure": {"method": "A learned potential's quench, last relaxed in r²SCAN+rVV10 by our DFT code.", "cubic_cell_side_angstrom": 11.106, "positions_angstrom": {"O": [[2.44, 2.69, 3.42], [8.8, 6.72, 5.07], [4.76, 9.09, 7.24], [8.25, 0.66, 8.12], [3.27, 4.93, 4.89], [8.47, 6.84, 7.77], [7.35, 7.24, 0.11], [11.05, 10.92, 8.12], [5.38, 5.06, 6.32], [0.07, 6.97, 2.91], [9.35, 9.44, 6.45], [2.14, 7.21, 0.5], [3.85, 9.71, 2.71], [7.43, 9.49, 4.73], [5.18, 2.81, 4.74], [3.5, 2.84, 10.32], [7.65, 6.41, 2.8], [5.9, 5.34, 0.84], [8.11, 0.6, 0.56], [4.7, 7.62, 1.02], [6.35, 2.4, 7.21], [1.56, 4.38, 10.8], [9.39, 8.93, 1.11], [8.12, 4.32, 7.04], [10.25, 2.85, 5.16], [4.6, 10.48, 4.93], [1.54, 3.19, 5.82], [2.2, 1.62, 8.23], [10.49, 3.03, 0.51], [2.47, 4.59, 7.88], [5.18, 0.33, 0.51], [0.04, 2.13, 2.78], [10.8, 0.4, 5.32], [4.09, 5.47, 10.27], [6.57, 5.5, 9.02], [5.48, 8.1, 9.55], [5.23, 2.86, 2.06], [0.41, 6.17, 9.56], [8.08, 2.61, 1.99], [2.25, 0.78, 5.67], [1.85, 8.56, 3.88], [5.09, 5.43, 3.36], [10.75, 0.27, 0.44], [7.29, 9.24, 7.83], [5.27, 7.8, 3.77], [7.48, 4.4, 4.54], [8.06, 0.92, 5.48], [9.28, 0.36, 3.0], [2.63, 7.41, 8.74], [0.22, 3.25, 9.02], [0.97, 4.65, 2.42], [3.31, 4.2, 1.64], [10.31, 9.17, 3.91], [5.54, 10.68, 9.15], [1.97, 9.54, 6.22], [2.74, 10.19, 8.49], [6.27, 7.33, 6.02], [9.7, 4.9, 3.33], [1.64, 0.23, 3.42], [3.25, 9.72, 10.99], [6.31, 0.32, 2.84], [10.23, 5.66, 0.8], [3.41, 7.24, 6.01], [10.79, 4.86, 6.88], [9.32, 9.46, 9.74], [6.18, 2.72, 10.88], [9.03, 4.75, 9.39], [0.84, 9.22, 1.69], [6.77, 8.86, 2.05]], "Si": [[8.02, 5.4, 8.32], [5.79, 9.2, 8.44], [8.39, 5.58, 3.96], [10.74, 5.57, 2.32], [0.43, 8.5, 3.11]], "Ta": [[5.8, 9.79, 3.61], [7.96, 7.92, 6.27], [10.68, 4.67, 10.32], [4.74, 3.85, 0.29], [4.12, 3.73, 3.56], [0.86, 1.8, 4.58], [9.28, 10.61, 4.62], [2.7, 10.24, 4.44], [9.61, 1.6, 1.5], [6.58, 1.54, 1.29]], "Te": [[6.8, 0.64, 6.86], [1.67, 5.03, 6.19], [9.89, 3.23, 6.96], [7.61, 9.09, 0.34], [10.9, 9.56, 0.03], [1.58, 3.11, 1.54], [3.99, 0.15, 10.15]], "Ti": [[1.65, 0.04, 7.41], [4.76, 6.46, 5.16], [5.76, 6.48, 10.34], [6.4, 3.75, 5.87], [9.36, 10.29, 8.14], [5.98, 6.76, 2.26], [2.22, 6.27, 10.12], [3.23, 8.58, 1.28], [2.07, 3.19, 9.06], [3.06, 8.51, 7.39]]}}, "density": {"method": "The volume that VASP's r²SCAN+rVV10 gave after the learned potential's quench.", "known_error": "It was 4% from the measured density (root mean square) in 45 oxide glasses and dense films.", "g_per_cm3": 5.37}, "thermal_conductivity": {"method": "Calculated by the harmonic theory of Allen and Feldman, in r²SCAN+rVV10 without spin, by our plane-wave PAW DFT code. That relaxed the cell's atoms again at its volume, to 0.003 eV/Å, and found its force constants by perturbation theory, at 500 eV and Γ. They were interpolated to 4×4×4 wavevectors, with the long-ranged forces of the Born charges. A mode's diffusivity sums its couplings to the others by the heat flux, and we gave that sum's delta function a Gaussian's standard deviation of 1.2 meV, which is four spacings of the lower half of the modes. The modes have Bose–Einstein statistics, and the structure is frozen at every temperature. Anharmonicity, the long free paths of sound waves, any electrons' heat and a film's interfaces are left out.", "known_error": "It usually reads low, and it failed its check on films. For about 55 bulk oxide glasses at room temperature, it gave a median 0.8 of the measured value, and 0.65 to 1.1 for eight in ten. About a quarter of those were measured as diffusivities, which we multiplied by our own heat capacities. For 19 oxide and nitride films the median was 0.8 too, but that range was 0.5 to 1.6, and it predicted the changes between one laboratory's films no better than assuming none. In–Zn and In–Ga–Zn oxides read 0.45 to 0.75, and no oxide of Hf or Zr could be checked. Other temperatures are nearly unchecked, and the cold values can be much lower still, as Si₃N₄'s was at 100 K.", "at_300_k_w_per_m_k": 0.74, "along_x_y_and_z_at_300_k_w_per_m_k": [0.715, 0.743, 0.762], "by_temperature_w_per_m_k": {"100 K": 0.374, "150 K": 0.513, "200 K": 0.614, "250 K": 0.687, "300 K": 0.74, "400 K": 0.809, "500 K": 0.849, "600 K": 0.874}}, "dielectric_response": {"method": "Perturbation theory in r²SCAN+rVV10 by our DFT code, on a shifted 2×2×2 mesh, with the ions' part from the harmonic modes at Γ. One soft mode can dominate that part in a cell.", "known_error": "These weren't themselves checked against measurements. In 356 oxide cells both constants were a median 2% above those of a method in VASP, whose static constant erred by about 25% against measured oxides. That one was 1.6 to 1.8 times too high for five of nine films with much La or Zr, and only 0.4 to 0.6 of the four highest measured constants, those of Nb₂O₅, SrTa₂O₆, LaLuO₃ and a bismuth borate.", "electronic_dielectric_constant": 4.3, "static_dielectric_constant": 34.1, "mean_born_charges_e": {"O": -2.36, "Si": 3.96, "Ta": 6.27, "Te": 4.4, "Ti": 4.96}}, "run_times": ["r²SCAN+rVV10 relaxation, perturbation theory with a field and Allen–Feldman sums in our DFT code (101 atoms): 561 s on 16 vCPUs (AMD EPYC)."]}